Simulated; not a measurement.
{"formula": "CsMgBr3", "space_group": "P6_3/mmc", "property": "electric field gradients and quadrupole couplings", "method": {"name": "r²SCAN+rVV10", "program": "dft", "known_error": "In our tests on 74 crystals, 83 quadrupole couplings of various elements lay typically 10% from the measured ones, and within 25% four times in five, though small ones can be far off."}, "notes": ["The gradients are for atoms at rest. Vzz is the tensor's principal value of largest size. A coupling is the size of eQVzz/h, for the isotope's tabulated quadrupole moment Q (Stone, IAEA, INDC(NDS)-0833, 2021).", "The remaining notes are on the crystal's structure and ground state.", "The gap of a halide in r²SCAN+rVV10 is typically 25 to 35% too narrow, by our tests."], "caution": "The crystal's structure or ground state is in some doubt; see the notes after the results.", "values": {"sites": {"Cs": {"Vzz_1e21_V_per_m2": 3.21, "asymmetry": 0.0, "isotope": "133Cs", "quadrupole_coupling_size_MHz": 0.267, "highest_NQR_line_MHz": 0.057}, "Mg": {"Vzz_1e21_V_per_m2": -0.161, "asymmetry": 0.0, "isotope": "25Mg", "quadrupole_coupling_size_MHz": 0.775, "highest_NQR_line_MHz": 0.232}, "Br": {"Vzz_1e21_V_per_m2": -10.3, "asymmetry": 0.41, "Vzz_axis": "at right angles to c", "isotope": "79Br", "quadrupole_coupling_size_MHz": 77.1, "highest_NQR_line_MHz": 39.6}}}, "structure": {"cell": {"a": 7.551, "c": 6.447}, "sites": [["Cs", "2c", "1/3", "2/3", 0.25], ["Mg", "2a", 0, 0, 0], ["Br", "6h", 0.8379, 0.6758, 0.25]], "relaxed_in": "r²SCAN+rVV10", "starting_structure": "a calculated one from the Materials Project"}, "ground_state": {"method": "r²SCAN+rVV10", "program": "dft", "energy_above_hull_meV_per_atom": 0, "magnetic_order": "none"}, "notes_on_the_results": {"notes": ["By Löwdin's projections, Br's p orbital along the axis of Vzz holds 1.89 electrons, and the two across it 1.86 each on average. These counts move charge from anions to cations, so they compare only between sites with like neighbours, and to about 0.03 electron. In our tests an imbalance of under 0.2 electron followed the gradient poorly.", "The remaining notes are on the crystal's structure and ground state.", "Learned potentials relaxed some other structures of this formula and put them higher, and DFT didn't calculate them, so one may still be lower."]}, "run_times": {"this_property": ["r²SCAN+rVV10 single point with electric field gradients (10 atoms, 150 k-points): 11 s on 4 vCPUs (AMD EPYC).", "r²SCAN+rVV10 single point (10 atoms, 150 k-points): 17 s on 4 vCPUs (AMD EPYC).", "Together these used 1.9 vCPU-minutes."]}}